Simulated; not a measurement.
{"material": "amorphous Si₈₄Zn₁₆ oxide", "family": "silicate glasses and oxynitrides", "design": {"base": "Si", "second": "Zn", "second_percent": 16, "third": null, "third_percent": 0, "fourth": null, "fourth_percent": 0, "nitrogen": 0}, "nominal_atomic_percent": {"O": 64.79, "Si": 29.58, "Zn": 5.63}, "method": "One cell of this glass, which learned potentials quenched from the melt and DFT then relaxed. One cell's values scatter about the glass's. Springs kept the hot anions from pairing. So fast a quench leaves more disorder than a real glass has, and the composition may really crystallise or unmix. VASP then calculated the cells in r²SCAN+rVV10 at one k-point, without spin. A cell counts as relaxed if no force is over 0.15 eV/Å. A learned potential proposes how the ions follow a strain or a field, and directions in which it slides are pinned. That can leave one cell's modulus a fifth too high. The moduli are Voigt's averages, an upper bound. Neighbours are counted within 1.32 times the cation's usual distance to its three nearest anions, and their means are over the cations. The mean bond length averages each kind of bond's median. The formation energy is from the elements' crystals and molecules, whose runs had their own cutoff and k-meshes, with no correction. The electrons' responses are plain r²SCAN's. The spectrum is of independent electrons on a finer mesh, with the empty bands raised by HSE06's shift. Tauc's line is fitted where α is 30,000 to 200,000 per cm, and no gap is given where it ends well below the cells' lowest transitions. The index is at 633 nm, from ε∞ in a finite field, with that spectrum's dispersion.", "check_against_measurements": {"summary": "Against measurements on dense films and bulk glasses of oxides and oxynitrides, this method's mean error, and its root-mean-square error in a change, were: density 1% low and 5% (45 cases); Young's modulus 18% low and 21% (29 cases); index 1% high and 3% (34 cases); dielectric constant κ 3% low and 37% (76 cases); Tauc gap 13% low and 23% (31 cases, and 1 with no value). Over amorphous materials of all sorts, they were 1% high and 2% for 50 bond lengths, and 1% high and 13% for 53 coordination numbers. No formation energy or thermal conductivity was compared.", "properties": {"density": {"bar": "met", "least_change_taken_as_resolved": "12%"}, "Young's modulus": {"bar": "missed, with an error in a change of 21% (23% among films), against a bar of 11% and 64% for predicting no change", "least_change_taken_as_resolved": "26%"}, "refractive index": {"bar": "missed, with an error in a change of 4.1% among films, against a bar of 3.5% and 19% for predicting no change", "least_change_taken_as_resolved": "7%"}, "dielectric constant κ": {"bar": "missed, with an error in a change of 37% (45% among films), against a bar of 15% and 90% for predicting no change", "least_change_taken_as_resolved": "57%"}, "Tauc gap": {"bar": "missed, with an error in a change of 23%, against a bar of 9% and 39% for predicting no change", "least_change_taken_as_resolved": "26%"}, "mean bond length": {"bar": "missed, with an error in a change of 2.7% among films, against a bar of 2% and 22% for predicting no change", "least_change_taken_as_resolved": "4%"}, "mean coordination number": {"bar": "missed, with an error in a change of 13% (15% among films), against a bar of 10% and 69% for predicting no change", "least_change_taken_as_resolved": "17%"}}}, "atoms_in_the_cell": {"O": 65, "Si": 30, "Zn": 5}, "density_g_per_cm3": 2.542, "youngs_modulus_gpa": 70.751, "mean_coordination": 3.943, "mean_bond_length_angstrom": 1.662, "formation_energy_ev_per_atom": -2.818, "static_dielectric_constant": 4.323, "refractive_index": 1.511, "tauc_gap_ev": 5.726, "bulk_modulus_gpa": 37.518, "shear_modulus_gpa": 29.835, "electronic_dielectric_constant": 2.257, "hse06_gap_between_levels_at_gamma_ev": 5.31, "failures": [], "structure_from_the_learned_potential": {"cubic_cell_side_angstrom": 11.349, "positions_angstrom": {"O": [[8.16, 3.253, 10.273], [2.777, 2.76, 10.249], [10.986, 0.306, 7.517], [3.814, 6.305, 5.723], [2.513, 0.314, 3.451], [10.477, 1.874, 2.008], [9.01, 1.791, 6.651], [3.829, 6.747, 8.509], [2.702, 0.073, 10.333], [11.192, 9.202, 6.894], [8.48, 11.085, 5.132], [8.388, 3.357, 1.63], [2.355, 1.853, 5.636], [2.033, 10.676, 7.92], [4.64, 11.149, 8.632], [5.039, 4.008, 5.62], [6.071, 7.313, 10.926], [8.085, 1.066, 2.92], [3.954, 1.398, 0.855], [8.159, 9.641, 0.005], [5.668, 9.202, 4.449], [10.031, 4.889, 9.335], [3.092, 9.126, 4.003], [1.207, 3.669, 1.909], [10.152, 10.673, 3.002], [10.688, 6.701, 7.659], [0.689, 7.069, 5.443], [6.084, 7.76, 2.224], [3.19, 9.004, 9.538], [3.07, 4.509, 3.822], [2.403, 4.256, 6.363], [9.639, 7.766, 10.112], [1.778, 7.801, 7.64], [6.177, 3.072, 2.747], [5.803, 4.515, 9.751], [11.01, 8.293, 3.445], [0.126, 2.821, 6.829], [0.712, 3.615, 4.446], [10.717, 3.321, 11.304], [5.961, 6.596, 7.348], [7.742, 7.55, 4.292], [6.856, 1.783, 5.041], [7.157, 11.265, 9.636], [1.254, 9.828, 2.102], [1.203, 10.887, 5.507], [0.999, 5.96, 3.103], [6.56, 5.311, 1.255], [6.094, 11.192, 0.641], [10.157, 2.234, 9.002], [1.566, 6.843, 10.097], [5.411, 0.64, 3.005], [4.264, 8.637, 6.548], [10.429, 8.958, 0.977], [8.341, 7.269, 1.044], [7.673, 9.781, 2.954], [6.003, 2.121, 8.97], [3.91, 11.007, 5.558], [9.972, 6.044, 4.096], [6.793, 0.318, 7.147], [8.51, 0.886, 0.396], [7.665, 5.001, 3.603], [1.249, 1.467, 0.565], [7.589, 4.054, 7.872], [3.868, 10.258, 1.741], [8.253, 5.619, 6.013]], "Si": [[6.497, 1.702, 3.492], [8.924, 1.849, 1.612], [8.67, 10.866, 3.556], [0.692, 10.559, 7.008], [7.197, 4.262, 2.274], [7.492, 11.058, 11.19], [2.679, 1.447, 11.159], [1.524, 4.443, 3.296], [7.803, 0.91, 6.054], [4.453, 7.077, 6.985], [0.274, 2.624, 1.102], [10.411, 1.792, 7.491], [6.091, 0.518, 8.595], [2.52, 0.373, 5.07], [9.777, 3.462, 9.987], [2.497, 7.591, 9.074], [4.812, 0.202, 1.532], [4.235, 9.453, 5.149], [8.43, 6.1, 4.509], [3.168, 10.546, 9.071], [2.65, 10.161, 2.809], [11.055, 9.445, 2.348], [1.368, 3.127, 5.852], [6.956, 3.466, 9.204], [6.742, 6.934, 0.953], [3.647, 4.722, 5.367], [9.167, 8.363, 0.127], [0.354, 7.654, 6.909], [0.011, 6.846, 4.017], [6.756, 8.524, 3.47]], "Zn": [[6.499, 4.828, 6.449], [9.246, 5.414, 7.629], [4.247, 3.66, 9.978], [11.064, 6.613, 9.684], [5.827, 6.502, 9.309]]}}, "structure_relaxed_by_dft": {"cubic_cell_side_angstrom": 11.301, "positions_angstrom": {"O": [[8.107, 3.242, 10.239], [2.717, 2.768, 10.218], [10.942, 0.269, 7.467], [3.835, 6.317, 5.672], [2.534, 0.341, 3.372], [10.435, 1.901, 2.094], [8.976, 1.776, 6.61], [3.85, 6.706, 8.458], [2.638, 0.076, 10.245], [11.195, 9.13, 6.752], [8.435, 11.02, 5.091], [8.323, 3.361, 1.629], [2.341, 1.926, 5.527], [2.05, 10.592, 7.82], [4.635, 11.066, 8.618], [5.036, 4.003, 5.612], [5.989, 7.321, 10.885], [8.029, 1.062, 2.896], [3.969, 1.367, 0.803], [8.212, 9.6, 0.039], [5.639, 9.223, 4.445], [10.046, 4.804, 9.29], [3.064, 9.113, 3.993], [1.216, 3.673, 1.905], [10.095, 10.638, 2.946], [10.586, 6.724, 7.702], [0.623, 6.838, 5.474], [5.966, 7.716, 2.255], [3.16, 8.941, 9.499], [3.066, 4.512, 3.81], [2.402, 4.285, 6.359], [9.576, 7.606, 10.161], [1.767, 7.708, 7.614], [6.102, 3.054, 2.732], [5.752, 4.515, 9.676], [11.108, 8.371, 3.612], [0.133, 2.804, 6.816], [0.671, 3.723, 4.447], [10.643, 3.24, 11.291], [5.991, 6.617, 7.292], [7.667, 7.538, 4.311], [6.826, 1.782, 5.023], [7.17, 11.206, 9.598], [1.255, 9.807, 2.046], [1.185, 10.914, 5.421], [1.026, 6.006, 3.038], [6.428, 5.276, 1.231], [6.131, 11.145, 0.654], [10.092, 2.155, 8.981], [1.599, 6.726, 10.068], [5.377, 0.611, 2.999], [4.237, 8.643, 6.538], [10.388, 8.732, 1.106], [8.217, 7.217, 1.117], [7.624, 9.727, 2.908], [5.974, 2.097, 8.928], [3.884, 11.022, 5.524], [9.893, 6.107, 3.89], [6.765, 0.286, 7.113], [8.541, 0.89, 0.397], [7.567, 5.017, 3.565], [1.256, 1.431, 0.62], [7.568, 4.05, 7.836], [3.876, 10.18, 1.696], [8.309, 5.565, 5.941]], "Si": [[6.443, 1.691, 3.481], [8.898, 1.865, 1.624], [8.615, 10.817, 3.511], [0.705, 10.505, 6.911], [7.106, 4.25, 2.25], [7.526, 11.007, 11.15], [2.657, 1.43, 11.106], [1.525, 4.481, 3.272], [7.769, 0.891, 6.023], [4.472, 7.08, 6.942], [0.282, 2.595, 1.145], [10.371, 1.758, 7.46], [6.08, 0.492, 8.567], [2.511, 0.436, 4.99], [9.731, 3.396, 9.957], [2.503, 7.511, 9.041], [4.819, 0.178, 1.507], [4.205, 9.463, 5.138], [8.392, 6.095, 4.441], [3.145, 10.479, 9.013], [2.652, 10.122, 2.762], [11.035, 9.396, 2.39], [1.347, 3.178, 5.826], [6.909, 3.453, 9.159], [6.618, 6.903, 0.974], [3.647, 4.727, 5.349], [9.115, 8.252, 0.208], [0.34, 7.571, 6.886], [0.022, 6.833, 3.993], [6.69, 8.499, 3.465]], "Zn": [[6.523, 4.831, 6.383], [9.222, 5.367, 7.61], [4.169, 3.698, 9.91], [11.039, 6.523, 9.692], [5.842, 6.513, 9.253]]}}, "run_times": ["melt and quench on the learned potential PET-MAD-S 1.6 (with VASP's single points, to correct its pressure), 4 runs (100 to 102 atoms): 5,287 to 7,011 s each on 4 vCPUs (AMD EPYC).", "r²SCAN+rVV10 relaxation in VASP, 6 runs (99 to 102 atoms): 599 to 2,643 s each on 16 vCPUs (AMD EPYC, Intel Xeon).", "r²SCAN response to a field in VASP, 4 runs (99 to 102 atoms): 860 to 1,718 s each on 16 vCPUs (AMD EPYC, Intel Xeon).", "r²SCAN response to a field in VASP (again, by damped steps, as the Born charges had missed their sum rule), 2 runs (100 to 102 atoms): 1,259 to 1,748 s each on 16 vCPUs (Intel Xeon).", "r²SCAN+rVV10 force constants in VASP, 4 runs (99 to 102 atoms): 790 to 2,014 s each on 16 vCPUs (AMD EPYC, Intel Xeon).", "r²SCAN+rVV10 elastic constants in VASP, 6 runs (99 to 102 atoms): 1,407 to 2,303 s each on 16 vCPUs (AMD EPYC, Intel Xeon).", "HSE06 levels in VASP, 4 runs (99 to 102 atoms): 138 to 295 s each on 16 vCPUs (AMD EPYC, Intel Xeon).", "r²SCAN optical spectrum in VASP, 4 runs (99 to 102 atoms): 391 to 714 s each on 16 vCPUs (AMD EPYC, Intel Xeon).", "melt and quench on the learned potential PET-MAD-S 1.6, 2 runs (99 atoms): 6,612 to 10,519 s each on 4 vCPUs (AMD EPYC)."]}